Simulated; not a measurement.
{"formula": "PbCr5Se8", "space_group": "C2/m", "property": "magnetic ground state among collinear orders", "method": {"name": "r²SCAN", "program": "dft", "known_error": "On metals of V to Ni other than oxides and halides in our tests, it told rightly whether a magnet has a net moment or is an antiferromagnet in 82 of 96, made strong magnets' net moments 14% too large on average, and gave moments to 13 of 22 that have no magnetic order. Its competing phases and elements may have used any of our builds. Put on one zero, their energies agreed within 0.13 meV per atom in nine of ten, but about one magnetic run in fifty ended in another state."}, "notes": ["The moments are spins alone, and a site's is that within a sphere whose radius is about 0.4 of its atom's shortest bond.", "A label such as Cr3 counts that element's sites, in the structure's order.", "The values with spin–orbit coupling rest on a further run, with no atom moved and the spins started along c. All the others leave it out.", "The polarisation is averaged over about 0.1 eV.", "Moments that are too large can reverse the polarisation's sign, as they do in iron.", "In our tests r²SCAN made most magnetic metals' net moments too large, a few by over half. A weak moment can be several times too large, and even a large one may not be real.", "Without a U, r²SCAN can turn an insulating sulfide or selenide with moments into a metal, as r²SCAN did GaV₄S₈ in our tests, though most such metals had no gap in HSE06 either.", "r²SCAN's large moments on Cr made several metals' volumes over 5% too large in our tests."], "caution": "Some of these results are doubtful; see the notes after them.", "values": {"magnetic_order": "ferromagnetic", "kind_of_order_is_decided_in_this_method": true, "net_moment_μB_per_formula_unit": 15.22, "magnetisation_T": 0.58, "site_moments_μB": {"Cr3": 2.94, "Cr2": 2.98, "Cr1": 2.94, "Se4": -0.12, "Se3": -0.09, "Se2": -0.15, "Se1": -0.12}, "spin_polarisation_at_fermi_level_percent": 88, "with_spin_orbit": {"sizes_of_spin_moments_μB": {"Cr": 2.95}, "net_spin_moment_μB_per_formula_unit": 15.29}, "without_it_on_the_same_k_points": {"sizes_of_spin_moments_μB": {"Cr": 2.96}, "net_spin_moment_μB_per_formula_unit": 15.4}, "list_of_orders": [{"order": "parallel spins", "energy_meV_per_magnetic_atom": 0}, {"order": "spins opposed in none of the Cr2–Cr3 pairs at 3.15 Å, all of the Cr1–Cr3 pairs at 3.54 Å, none of the Cr2–Cr2 pairs at 3.61 Å, all of the Cr1–Cr2 pairs at 4.64 Å, none of the Cr2–Cr3 pairs at 4.70 Å and none at 4.80 Å", "energy_meV_per_magnetic_atom": 14.0}, {"order": "spins opposed in none of the Cr2–Cr3 pairs at 3.15 Å, none of the Cr1–Cr3 pairs at 3.54 Å, half of the Cr2–Cr2 pairs at 3.61 Å, none of the Cr1–Cr2 pairs at 4.64 Å, none of the Cr2–Cr3 pairs at 4.70 Å and none at 4.80 Å", "energy_meV_per_magnetic_atom": 14.8}, {"order": "spins opposed in all of the Cr2–Cr3 pairs at 3.15 Å, none of the Cr1–Cr3 pairs at 3.54 Å, none of the Cr2–Cr2 pairs at 3.61 Å, all of the Cr1–Cr2 pairs at 4.64 Å, none of the Cr2–Cr3 pairs at 4.70 Å and all at 4.80 Å", "energy_meV_per_magnetic_atom": 16.4}]}, "structure": {"cell": {"a": 18.849, "b": 3.647, "c": 9.217, "beta": 104.8}, "sites": [["Pb", "2a", 0, 0, 0], ["Cr", "2c", 0, 0, 0.5], ["Cr", "4i", 0.2956, 0, 0.167], ["Cr", "4i", 0.3411, 0, 0.5205], ["Se", "4i", 0.086, 0, 0.3303], ["Se", "4i", 0.1696, 0, 0.9874], ["Se", "4i", 0.2387, 0, 0.6569], ["Se", "4i", 0.4244, 0, 0.3461]], "relaxed_in": "r²SCAN", "starting_structure": "a calculated one from the Alexandria database"}, "ground_state": {"method": "r²SCAN", "program": "dft", "energy_above_hull_meV_per_atom": 9}, "notes_on_the_results": {"notes": ["By their coarse meshes of k-points, the list's energies can be several meV off.", "The crystal's relaxation moved far from the starting structure.", "The crystal's relaxation began in space group Cm with 14 atoms in the primitive cell, and ended within 0.03 Å of the higher symmetry of space group C2/m.", "This is the lowest state found from 53 collinear starts. The list's distances and energies, per Cr, are from rougher runs with fewer k-points, on one structure close to the final one. With the two compared states relaxed and with the full k-points, the best other state (spins opposed in half of the Cr2–Cr3 pairs at 3.15 Å, half of Cr1–Cr3 at 3.54 Å, none of Cr2–Cr2 at 3.61 Å, none of Cr1–Cr2 at 4.64 Å, half of Cr2–Cr3 at 4.70 Å and half at 4.80 Å) lies 8.0 meV per Cr higher. The list leaves out further states, from +16.8 up."]}}